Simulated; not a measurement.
{"formula": "Si", "space_group": "Fd-3m", "property": "the gap's shift by zero-point motion and by warming, and its slope", "method": {"name": "the gap with temperature, starting from the crystal as relaxed in r²SCAN", "program": "VASP 6.6.1; our DFT code; the learned potential PET-OMAD; the learned potential PET-MAD", "settings": {"functional": "r2SCAN"}, "run_in": "r²SCAN", "by_quantity": ["band gap: r²SCAN's gap plus its shift to 300 K, by r²SCAN's harmonic phonons, and in part a learned potential's expansion of a structure that it relaxed and DFT didn't", "slope of the gap with temperature, zero-point shift of the gap: r²SCAN's harmonic phonons, and in part a learned potential's expansion of a structure that it relaxed and DFT didn't"], "in_general": "Second-order perturbation theory (Allen, Heine and Cardona, non-adiabatic) shifts the ground state's band edges by PBEsol's or r²SCAN's harmonic phonons, corrected for long polar waves. Thermal expansion comes from a learned potential, which relaxes the crystal itself, and its effect from the ground state's method. Anharmonicity, spin–orbit coupling and excitons are omitted. PBE's zero-point shifts mostly lie within 25% of measured ones (Miglio and others, 2020), and slopes are usually too gentle. A run that names no functional takes r²SCAN where the tool allows that for the crystal, and otherwise PBEsol. In our tests on 15 crystals, r²SCAN's zero-point shifts were 40% over measured ones at the median. PBEsol's shifts are ABINIT's or Quantum ESPRESSO 7.5's, with our own pseudopotentials. r²SCAN's are VASP's, from displaced supercells. Our scripts join the sums and work out α, the expansion, supercells' force constants and, outside ABINIT, the longest waves."}, "structure": {"origin_choice": 2, "cell": {"a": 5.444}, "sites": [["Si", "8a", 0.125, 0.125, 0.125]], "relaxed_in": "r²SCAN", "starting_structure": "a measured one from the Crystallography Open Database"}, "values": {"zero-point_shift_of_the_gap_with_r²SCAN's_phonons_in_meV": -53, "shift_of_the_gap_at_300_K_from_the_static_crystal's_with_r²SCAN's_phonons_in_meV": -90, "change_of_the_gap_with_temperature_near_300_K_with_r²SCAN's_phonons_in_meV/K": -0.207, "change_of_the_gap_with_temperature_near_300_K_at_a_fixed_lattice_with_r²SCAN's_phonons_in_meV/K": -0.219, "zero-point_shift_of_the_gap_at_a_fixed_lattice_with_r²SCAN's_phonons_in_meV": -62, "shift_of_the_gap_at_300_K_at_a_fixed_lattice_with_r²SCAN's_phonons_in_meV": -100, "band_gap_at_300_K_with_r²SCAN's_phonons_in_eV": 0.68, "Fröhlich_coupling_α_of_the_more_strongly_coupled_carrier_with_r²SCAN's_phonons": 0}, "notes_on_the_results": {"notes": ["The gap with temperature, by the non-adiabatic theory of Allen, Heine and Cardona in VASP, with r²SCAN's electrons and harmonic phonons in the ground state's own cell. Between the ground state's band edges this calculation has a gap of 0.79 eV.", "At a fixed lattice, zero-point motion moves the valence edge (at Γ) by +37 meV and the conduction edge (at a point near k = (0.86, 0, 0)) by −25, and so the gap by −62. At 300 K these are +60, −39 and −100 meV.", "Its atoms carry no Born charges to speak of, so all of that is by short-range forces.", "The phonons' mean energy is 42 meV. The atoms' root mean square displacements along one axis at 0 and 300 K are, in pm: Si 4.8 and 7.7.", "The thermal expansion is by the quasi-harmonic approximation to first order, in the learned potential PET-OMAD, on a structure that the potential relaxed and DFT didn't. Put on the ground state's own cell, it changes the volume by +0.51% at 0 K and +0.54% at 300 K. In r²SCAN that moves the gap by +9 and +9 meV, with a slope of +0.012 meV/K near 300 K. A second learned potential, PET-MAD, gives its own expansion, likewise of a structure that it relaxed, by which the gap in r²SCAN moves by +10 and +13 meV, with a slope of +0.021 meV/K. Such potentials' expansions are typically 10 to 20% off measurement.", "In all, the gap lies −53 meV from the static crystal's at 0 K, and −90 meV at 300 K. Near 300 K it changes by −0.207 meV/K: −0.219 by vibrations and +0.012 by expansion. With r²SCAN's static gap of 0.77 eV, that leaves 0.68 eV at 300 K.", "The phonons were calculated in one supercell, of 54 atoms and with one wave vector for its electrons, and interpolated to a mesh of 32×32×32. Halving that mesh moves the shifts at 0 and 300 K by 0 and 0 meV, and the slope by 0.00 meV/K."], "on_the_method": {"caveats": ["A second learned potential, PET-MAD, gives its own expansion, likewise of a structure that it relaxed, by which the gap in r²SCAN moves by +10 and +13 meV, with a slope of +0.021 meV/K. Such potentials' expansions are typically 10 to 20% off measurement."]}}, "run_times": {"this_calculation": ["Our DFT code, r²SCAN single point, 8 runs (2 atoms): from 1 s (7×7×7 k-mesh) to 3 s (1,024 k-points) on 4 vCPUs (Intel Xeon), summing to 14 s.", "Our DFT code, r²SCAN DFPT permittivity and Born charges with their ground state (2 atoms, 7×7×7 k-mesh, 8×8×8 k-mesh for the field's response in a reduced basis): 6 s on 4 vCPUs (Intel Xeon).", "The learned potential PET-OMAD, relaxation, and quasi-harmonic phonons in supercells (2-atom unit cell): 27 s on 4 vCPUs (AMD EPYC).", "Our DFT code, r²SCAN single point with band energies, 9 runs (2 atoms, 8×8×8 k-mesh): from 1 s to 2 s (both of those: bands at 34 k-points) on 4 vCPUs (Intel Xeon), summing to 11 s.", "The learned potential PET-MAD, relaxation, and quasi-harmonic phonons in supercells (2-atom unit cell): 44 s on 4 vCPUs (AMD EPYC)."]}}